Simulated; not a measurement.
{"series": "on α-cristobalite SiO₂(101) with 4.9 single silanols per nm²: first SiMe₂(NMe₂)₂ binds at O–H and loses NMe₂ as HNMe₂; and in this step H₂O replaces the grafted group's NMe₂ with OH, releasing HNMe₂, with or without a helper, whose own adsorption counts in energies from the gas", "what_changes": "the helping molecule", "about": "These values are gathered from the members' own records, and the series may have further members that aren't given here. A pair of members is compared in the methods that have both. The methods disagree on it if two put it in opposite orders, each by more than any stated margin, and it's otherwise too close to tell if one is within that margin. Signs are counted likewise. A percentage is null where the mean size is within the margin. Agreement between methods doesn't show that they're right.", "quantities": [{"quantity": "the saddle's energy from the gas, in eV", "methods_and_checks": ["Plane-wave PAW DFT on slabs in the DFT code, with no zero-point terms. A learned potential proposed the structures, r²SCAN+rVV10 converged them, and any other method is a single point on those. This sort of step missed our check against measurements. Against 4 measured apparent activation energies, of silanes with silica's OH and of water with Al–CH₃, with zero-point terms added, r²SCAN+rVV10 was off by 0.27 eV on average (31% of their mean size), and too low in 2. On the same structures the error was 0.26 eV (30%) in HSE06-D3(BJ), 0.28 eV (33%) in rev-vdW-DF2, 0.48 eV (56%) in RPBE. Of 5 differences over 0.3 eV between those cases, r²SCAN+rVV10 had the right sign in 3, and was off by 0.45 eV (55%) on average. One reference was measured in supercritical CO₂, and one is our slope through two measured rates. No barrier of a metal precursor, or on a nitride, was checked. As a rough test of energies, one molecule's ligand exchanges in r²SCAN+rVV10 released this share of a whole cycle's measured heat, which includes the film's condensation: 72% for Al₂O₃. RPBE has no dispersion term, so can put a state that dispersion binds, as it does a large adsorbed molecule, far too high. The methods' agreement is therefore also counted without it. A value “on a cluster” is a hybrid's on the slab, corrected to the named method on a cluster that is cut from it, and so isn't independent of that hybrid's."], "members": [{"member": "none", "note": "Its own record lists a doubt.", "r²SCAN+rVV10": 0.14, "CCSD(T) on a cluster": 0.31, "HSE06-D3(BJ)": 0.29, "rev-vdW-DF2": 0.2, "RPBE": 0.71, "ωB97M-V": 0.27}, {"member": "one H₂O from the gas, which passes the proton on", "r²SCAN+rVV10": -0.14, "CCSD(T) on a cluster": 0.05, "HSE06-D3(BJ)": 0.06, "rev-vdW-DF2": 0.01, "RPBE": 0.69, "ωB97M-V": -0.02}], "agreement": {"margin": 0.03, "all methods but CCSD(T) on a cluster and RPBE": {"on_each_member's_sign": {"agree": 1, "disagree": 1}, "on_each_pair's_order": {"agree": 1, "disagree": 0}}, "all methods": {"on_each_member's_sign": {"agree": 1, "disagree": 1}, "on_each_pair's_order": {"agree": 0, "disagree": 0, "too_close_to_tell": 1}}, "HSE06-D3(BJ) against r²SCAN+rVV10": {"on_each_member's_sign": {"agree": 1, "disagree": 1}, "on_each_pair's_order": {"agree": 1, "disagree": 0}, "mean_difference": 0.175, "mean_absolute_difference_as_percent_of_the_mean_size": 125.0, "mean_absolute_difference_in_changes_between_members_as_percent_of_their_mean_size": 17.9}, "rev-vdW-DF2 against r²SCAN+rVV10": {"on_each_member's_sign": {"agree": 1, "disagree": 0, "too_close_to_tell": 1}, "on_each_pair's_order": {"agree": 1, "disagree": 0}, "mean_difference": 0.105, "mean_absolute_difference_as_percent_of_the_mean_size": 75.0, "mean_absolute_difference_in_changes_between_members_as_percent_of_their_mean_size": 32.1}, "ωB97M-V against r²SCAN+rVV10": {"on_each_member's_sign": {"agree": 1, "disagree": 0, "too_close_to_tell": 1}, "on_each_pair's_order": {"agree": 1, "disagree": 0}, "mean_difference": 0.125, "mean_absolute_difference_as_percent_of_the_mean_size": 89.3, "mean_absolute_difference_in_changes_between_members_as_percent_of_their_mean_size": 3.6}, "CCSD(T) on a cluster against r²SCAN+rVV10": {"on_each_member's_sign": {"agree": 1, "disagree": 1}, "on_each_pair's_order": {"agree": 1, "disagree": 0}, "mean_difference": 0.18, "mean_absolute_difference_as_percent_of_the_mean_size": 128.6, "mean_absolute_difference_in_changes_between_members_as_percent_of_their_mean_size": 7.1}, "RPBE against r²SCAN+rVV10": {"on_each_member's_sign": {"agree": 1, "disagree": 1}, "on_each_pair's_order": {"agree": 0, "disagree": 0, "too_close_to_tell": 1}, "mean_difference": 0.7, "mean_absolute_difference_as_percent_of_the_mean_size": 500.0, "mean_absolute_difference_in_changes_between_members_as_percent_of_their_mean_size": 92.9}}}, {"quantity": "the reaction energy, in eV", "methods_and_checks": ["Plane-wave PAW DFT on slabs in the DFT code, with no zero-point terms. A learned potential proposed the structures, r²SCAN+rVV10 converged them, and any other method is a single point on those. This sort of step missed our check against measurements. Against 4 measured apparent activation energies, of silanes with silica's OH and of water with Al–CH₃, with zero-point terms added, r²SCAN+rVV10 was off by 0.27 eV on average (31% of their mean size), and too low in 2. On the same structures the error was 0.26 eV (30%) in HSE06-D3(BJ), 0.28 eV (33%) in rev-vdW-DF2, 0.48 eV (56%) in RPBE. Of 5 differences over 0.3 eV between those cases, r²SCAN+rVV10 had the right sign in 3, and was off by 0.45 eV (55%) on average. One reference was measured in supercritical CO₂, and one is our slope through two measured rates. No barrier of a metal precursor, or on a nitride, was checked. As a rough test of energies, one molecule's ligand exchanges in r²SCAN+rVV10 released this share of a whole cycle's measured heat, which includes the film's condensation: 72% for Al₂O₃. RPBE has no dispersion term, so can put a state that dispersion binds, as it does a large adsorbed molecule, far too high. The methods' agreement is therefore also counted without it. A value “on a cluster” is a hybrid's on the slab, corrected to the named method on a cluster that is cut from it, and so isn't independent of that hybrid's."], "members": [{"member": "none", "note": "Its own record lists a doubt.", "r²SCAN+rVV10": -0.47, "HSE06-D3(BJ)": -0.43, "rev-vdW-DF2": -0.39, "RPBE": -0.76, "ωB97M-V": -0.47}, {"member": "one H₂O from the gas, which passes the proton on", "r²SCAN+rVV10": -0.47, "HSE06-D3(BJ)": -0.44, "rev-vdW-DF2": -0.39, "RPBE": -0.76, "ωB97M-V": -0.47}], "agreement": {"margin": 0.03, "all methods but RPBE": {"on_each_member's_sign": {"agree": 2, "disagree": 0}, "on_each_pair's_order": {"agree": 0, "disagree": 0, "too_close_to_tell": 1}}, "all methods": {"on_each_member's_sign": {"agree": 2, "disagree": 0}, "on_each_pair's_order": {"agree": 0, "disagree": 0, "too_close_to_tell": 1}}, "HSE06-D3(BJ) against r²SCAN+rVV10": {"on_each_member's_sign": {"agree": 2, "disagree": 0}, "on_each_pair's_order": {"agree": 0, "disagree": 0, "too_close_to_tell": 1}, "mean_difference": 0.035, "mean_absolute_difference_as_percent_of_the_mean_size": 7.4, "mean_absolute_difference_in_changes_between_members_as_percent_of_their_mean_size": null}, "rev-vdW-DF2 against r²SCAN+rVV10": {"on_each_member's_sign": {"agree": 2, "disagree": 0}, "on_each_pair's_order": {"agree": 0, "disagree": 0, "too_close_to_tell": 1}, "mean_difference": 0.08, "mean_absolute_difference_as_percent_of_the_mean_size": 17.0, "mean_absolute_difference_in_changes_between_members_as_percent_of_their_mean_size": null}, "ωB97M-V against r²SCAN+rVV10": {"on_each_member's_sign": {"agree": 2, "disagree": 0}, "on_each_pair's_order": {"agree": 0, "disagree": 0, "too_close_to_tell": 1}, "mean_difference": 0.0, "mean_absolute_difference_as_percent_of_the_mean_size": 0.0, "mean_absolute_difference_in_changes_between_members_as_percent_of_their_mean_size": null}, "RPBE against r²SCAN+rVV10": {"on_each_member's_sign": {"agree": 2, "disagree": 0}, "on_each_pair's_order": {"agree": 0, "disagree": 0, "too_close_to_tell": 1}, "mean_difference": -0.29, "mean_absolute_difference_as_percent_of_the_mean_size": 61.7, "mean_absolute_difference_in_changes_between_members_as_percent_of_their_mean_size": null}}}]}